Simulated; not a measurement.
{"formula": "LiSrBO3", "space_group": "P2_1/c", "property": "relaxed structure and ground state", "method": {"name": "r²SCAN", "program": "VASP 6.6.1", "in_general": "The crystal is relaxed with density functional theory in VASP, a plane-wave PAW code, using r²SCAN, a meta-GGA functional, with spin. DFT starts from a learned potential's guess (PET-MAD or PET-OMat) where that lies near the starting structure, and from the starting structure too where the guess goes far. A few collinear magnetic orders are tried wherever a moment survives, and the relaxation keeps the starting symmetry unless such an order lowers it. All this is at 0 K, for perfectly ordered crystals, without zero-point energy, spin–orbit coupling, a Hubbard U or long-range dispersion forces. VASP gives the energies, forces and stresses, and our own optimiser moves the atoms and the cell, with the stress corrected for the finite cutoff."}, "structure": {"cell": {"a": 6.496, "b": 6.692, "c": 7.706, "beta": 122.88}, "sites": [["Li", "4e", 0.092, 0.0924, 0.1936], ["Sr", "4e", 0.3349, 0.6232, 0.1342], ["B", "4e", 0.2365, 0.1341, 0.9256], ["O", "4e", 0.0595, 0.1106, 0.7168], ["O", "4e", 0.2573, 0.51, 0.5622], ["O", "4e", 0.3855, 0.2005, 0.4924]], "relaxed_in": "r²SCAN", "starting_structure": "a measured one from the Crystallography Open Database", "before_relaxation": {"space_group": "P2_1/c", "cell": {"a": 6.48, "b": 6.68, "c": 7.702, "beta": 123.11}, "sites": [["Li", "4e", 0.0928, 0.0914, 0.193], ["Sr", "4e", 0.3344, 0.6238, 0.1324], ["B", "4e", 0.2384, 0.1326, 0.927], ["O", "4e", 0.0618, 0.1105, 0.7178], ["O", "4e", 0.2596, 0.5103, 0.5633], ["O", "4e", 0.3867, 0.2007, 0.494]]}}, "values": {"volume_Å3_per_atom": 11.72, "density_g_per_cm3": 3.62, "formation_energy_eV_per_atom": -2.856, "cohesive_energy_eV_per_atom": 5.85, "band_gap_eV": 5.14, "least_direct_gap_eV": 5.39, "magnetic_order": "none"}, "measured": ["Measured at an unlisted temperature: a = 6.480 Å, b = 6.680 Å, c = 7.702 Å and β = 123.11° (Cheng et al., Chemistry of Materials 13, 1841, 2001; COD 4001744). The relaxed volume is 0.7% larger. In the measured cell, the relaxed fractional coordinates put every atom within 0.02 Å of its measured place."], "notes_on_the_results": {"notes": ["Relaxed LiSrBO₃: space group P2_1/c, 24 atoms in the primitive cell, 11.72 Å³ per atom, 3.62 g/cm³", "Neighbours: Li has 5 O at 1.96 to 2.17 Å. Sr has 7 O at 2.51 to 2.70 Å. B has 3 O (1 at 1.37, 1 at 1.38 and 1 at 1.39 Å). O1 has 1 B at 1.39 Å, 2 Li at 2.01 and 2.02 Å and 2 Sr at 2.52 and 2.70 Å. O2 has 1 B at 1.38 Å, 2 Li at 1.96 and 2.12 Å and 2 Sr at 2.51 and 2.56 Å. O3 has 1 B at 1.37 Å, 1 Li at 2.17 Å and 3 Sr (1 at 2.53, 1 at 2.54 and 1 at 2.70 Å). The shortest Li–B distance is 2.36 Å, Li–Li 2.83 Å, Sr–B 3.00 Å, Li–Sr 3.18 Å and Sr–Sr 3.85 Å.", "Formation energy: −2.856 eV per atom, from bcc Li (space group Im-3m), fcc Sr (space group Fm-3m, ferromagnetic in r²SCAN, unlike the real metal; the moments lower it by about 8 meV per atom), α-rhombohedral B (space group R-3m) and O₂ molecules.", "Magnetism: no moments survive from a start with parallel spins.", "Band gap (r²SCAN): 5.14 eV, indirect, from the zone-boundary point k = (0.5, 0, 0) to Γ. The least direct gap is 5.39 eV, at a point near k = (0.02, 0, 0.06). Here k is in the reciprocal axes of the conventional cell."]}, "run_times": {"this_calculation": ["The learned potential PET-MAD, first guess at the structure, which DFT may not use (24 atoms): 10 s on 4 vCPUs (Intel Xeon).", "VASP, r²SCAN single point (24 atoms, 3×3×3 k-mesh, spin-polarised, light settings): 8.8 min on 4 vCPUs (AMD EPYC).", "VASP, r²SCAN single point (24 atoms, 72 k-points): 2.4 min on 16 vCPUs (AMD EPYC).", "The learned potential PET-OMat, finite-difference Hessian to precondition DFT's relaxation (24 atoms): 12 s on 4 vCPUs (AMD EPYC).", "VASP, r²SCAN relaxation (24 atoms, 3×3×3 k-mesh, 3 steps): 12 min on 16 vCPUs (AMD EPYC).", "VASP, r²SCAN single point with band energies (24 atoms, 36 k-points, bands at 109 k-points): 6.2 min on 16 vCPUs (AMD EPYC).", "Together these used 6.2 vCPU-hours."]}}